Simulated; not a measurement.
{"formula": "Cs2GeCl6", "space_group": "Fm-3m", "property": "point defect", "of": {"defect": "interstitial Cs"}, "method": {"name": "r²SCAN+rVV10 supercell at one k-point, searched from several starting structures in PBEsol, corrected for its size, and set against HSE06's band edges", "program": "VASP 6.6.1, with our DFT code for the band edges and the permittivity, and pydefect 0.10.1 for the correction"}, "notes": ["Charges from +1 to −1 were calculated, in a supercell of 54 atoms whose images lie 12.4 Å apart. There, at one mean-value k-point, away from Γ, VASP relaxed seven defect structures with PBEsol, and then, with r²SCAN+rVV10, the best at each charge that the defect held. A relaxation stops, often at its first step in the second functional, once it is predicted to gain under 4 meV more in the first or 8 meV in the second, and that gain is counted. One that runs out of steps may have up to 50 meV left. The size correction (after Kumagai and Oba) uses a static permittivity of 5.0.", "Only its likeliest places were calculated, so a lower one may have been missed. Only the nearest neighbours are listed, so longer bonds may be left out. HSE06 often makes so wide a gap too narrow, by a few tenths of an eV or, in the widest, by over 2 eV, so levels may lie further from one edge or both than is given, and one just inside the true gap may be missed. The edges' error also passes into the formation energies of charged states, and of those with a shallow or localised carrier.", "The remaining notes are on the crystal's structure and ground state.", "The gap of a halide in r²SCAN+rVV10 is typically 25 to 35% too narrow, by our tests."], "caution": "Some of these results are doubtful; see the notes after them.", "values": {"host_band_gap_eV": 3.46, "stable_charges": [1, 0], "further_charges_may_be_stable": true, "transition_levels": [{"charges": "+1/0", "above_valence_band_eV": null, "below_conduction_band_eV": null}], "formation_energy_with_fermi_level_at_valence_band_top_eV": {"+1": -0.75, "0": null}, "formation_energy_with_fermi_level_in_mid_gap_eV": 0.99, "growth_for_these_energies": {"favours_the_defect": "most", "chemical_potentials_from_elements_at_0_K_eV": {"Cs": -3.19}, "in_equilibrium_with": ["solid CsCl from the Materials Project", "solid Cs₃Ge₂Cl₉ (structure by analogy)"]}, "opposite_growth": {"chemical_potentials_from_elements_at_0_K_eV": {"Cs": -3.76}, "in_equilibrium_with": ["Cl₂ gas at 1000 K and 1 bar", "solid GeCl₄ from the Materials Project"], "adds_to_formation_energy_eV": 0.57}, "unpaired_electrons": {"+1": 0, "0": 1}}, "structure": {"cell": {"a": 10.147}, "sites": [["Cs", "8c", 0.25, 0.25, 0.25], ["Ge", "4a", 0, 0, 0], ["Cl", "24e", 0.2281, 0, 0]], "relaxed_in": "r²SCAN+rVV10", "starting_structure": "a measured one from the Crystallography Open Database"}, "ground_state": {"method": "r²SCAN+rVV10", "program": "our DFT code", "energy_above_hull_meV_per_atom": 0, "magnetic_order": "none"}, "notes_on_the_results": {"notes": ["Aligned by the mean electrostatic potential, HSE06's valence-band top lies 0.61 eV below r²SCAN+rVV10's, and its conduction-band bottom 0.34 eV above r²SCAN+rVV10's, whose gap is 2.52 eV with the supercell's settings. Unless it is said below, a deep level stays put while those edges move, so its depth changes by that edge's shift.", "It isn't known whether the defect can turn negative.", "At a charge of +1, it has 6 Cl at 3.00 Å. At a charge of 0 the defect has the localised electron. 34% of its orbital is on one Ge, with 62% in all on six Cl nearby. The Ge's 6 bonds to Cl, of 2.26 to 2.31 Å, lengthen by between 0.13 and 0.16 Å.", "From its element at 0 K, whatever else that would form, it costs 3.19 eV less.", "The following capture's numbers are only for information, and aren't settled, since the energy of one of its two charges isn't. At a charge of 0 the defect can capture a hole from the valence-band top, which frees 2.59 eV. The atoms then move, by 3.9 amu^½ Å in mass-weighted distance, and give 0.86 eV to phonons, so the emission peaks at 1.73 eV. Of that relaxation, 0.10 eV is the correction for the cell's size, mostly for the ions' polarisation beyond it. The motion and its forces are only those within the cell. By the forces that set off that motion, the phonons' mean energy is 29 meV, and so the Huang–Rhys factor is 30. That makes the band 0.37 eV wide at half its height in the cold, and 0.52 eV at 300 K. The two states' parabolas cross 0.86 eV up, which is the classical barrier to capture without light. Any error in HSE06's gap passes into these energies.", "At a charge of 0 the electron is loosely trapped. In our tests such ones came out up to 1.1 eV deeper than in HSE06, so that charge's energy and levels aren't settled.", "These numbers aren't settled, and are only for information. With the Fermi level at the valence-band top, the formation energy came out at 1.84 eV at a charge of 0. A localised carrier's energy is from an orbital of the distorted cell without it, and moves with its band edge from r²SCAN to HSE06. Counted from the valence-band top, the runs put the level (+1/0) at 2.59 eV.", "With the Fermi level at the valence-band top, the formation energy is 6.56 eV at a charge of −1. By these runs that charge is never stable, and in a larger cell the defect may not keep it.", "Cl₂ is taken as no richer than at 1000 K and 1 bar, and all else is at 0 K. With the Fermi level less than 0.75 eV above the valence-band top its energy is below zero, so it would form until it had pushed the Fermi level back."], "on_the_method": {"known_error": "This sort of defect wasn't checked systematically, but donors' levels deeper than 0.1 eV were 0.4 eV from measured ones on average, and anion vacancies' 0.6 eV; formation energies were 0.5 eV off for Schottky and Frenkel pairs, nearly all in halides, and a like calculation of neutral oxygen vacancies was 0.8 eV off."}}, "run_times": {"this_property": ["Our DFT code, r²SCAN single point, 2 runs (9 atoms): 6 s (4×4×4 k-mesh) and 7 s (6×6×6 k-mesh) on 4 vCPUs (AMD EPYC).", "Our DFT code, r²SCAN single point with band energies, 2 runs (9 atoms, 4×4×4 k-mesh): 6 s (bands at 20 k-points) and 6 s (bands at 2 k-points) on 4 vCPUs (AMD EPYC).", "Our DFT code, HSE06 single point (9 atoms, 4×4×4 k-mesh): 11 s on 16 vCPUs (AMD EPYC).", "Our DFT code, r²SCAN single point with band energies (9 atoms, 4×4×4 k-mesh, bands at 4 k-points): 7 s on 4 vCPUs (Intel Xeon).", "Our DFT code, r²SCAN DFPT Γ-point phonons, permittivity and Born charges with their ground state (9 atoms, 4×4×4 k-mesh, further k-points of its own for the field's response): 11 s on 16 vCPUs (AMD EPYC).", "pydefect, finite-size charge corrections, 10 runs: 2 to 3 s each on 4 vCPUs (AMD EPYC), summing to 23 s.", "Its runs, timed or not, include those on the perfect crystal, and any on an element, but not those behind its hull of competing phases."]}}